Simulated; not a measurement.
{"formula": "C5H5CdIN6O", "space_group": "P2_1/c", "property": "band gap", "method": {"name": "HSE06, without phonons or spin–orbit coupling, but for the values that name the coupling", "program": "dft", "known_error": "In our tests on 150 semiconductors to which it gave 1 to 4 eV, HSE06 missed the measured gap by 0.3 eV on average, and was up to about 1 eV too narrow in ionic ones."}, "notes": ["The change that spin–orbit coupling makes to the gap is from HSE06 made self-consistent with it.", "HSE06's band edges weren't searched for again with the coupling, so its gap with that may really be narrower.", "In our tests on 16 gaps under 4 eV, HSE06 with the coupling was 0.2 eV narrower than measured on average, and it can be 1 eV narrower in an ionic crystal."], "caution": "The crystal's structure or ground state is in some doubt; see the notes after the results.", "values": {"band_gap_eV": 3.38, "gap_type": "direct", "valence_top_at": "Γ", "conduction_bottom_at": "Γ", "least_direct_gap_eV": 3.38, "band_gap_with_spin_orbit_eV": 3.16, "least_direct_gap_with_spin_orbit_eV": 3.16}, "structure": {"cell": {"a": 7.173, "b": 10.095, "c": 15.936, "beta": 112.76}, "sites": [["Cd", "4e", 0.2431, 0.0555, 0.1474], ["C", "4e", 0.0912, 0.745, 0.3234], ["C", "4e", 0.09, 0.1705, 0.8483], ["C", "4e", 0.1794, 0.659, 0.7878], ["C", "4e", 0.1835, 0.239, 0.3114], ["C", "4e", 0.1954, 0.689, 0.4133], ["O", "4e", 0.283, 0.2509, 0.0774], ["N", "4e", 0.0888, 0.618, 0.7023], ["N", "4e", 0.0931, 0.1973, 0.2262], ["N", "4e", 0.1098, 0.6046, 0.4518], ["N", "4e", 0.2578, 0.573, 0.5307], ["N", "4e", 0.3901, 0.709, 0.4664], ["N", "4e", 0.4253, 0.6349, 0.5395], ["H", "4e", 0.1613, 0.1394, 0.9185], ["H", "4e", 0.2982, 0.1696, 0.6141], ["H", "4e", 0.325, 0.6156, 0.8282], ["H", "4e", 0.3337, 0.2014, 0.3506], ["H", "4e", 0.4042, 0.2472, 0.0619], ["I", "4e", 0.3667, 0.5428, 0.2132]], "relaxed_in": "r²SCAN+rVV10", "starting_structure": "a measured one from the Crystallography Open Database"}, "ground_state": {"method": "r²SCAN+rVV10", "program": "dft", "energy_above_hull_meV_per_atom": 234, "band_gap_eV": 2.58, "band_gap_with_spin_orbit_eV": 2.38, "magnetic_order": "none"}, "notes_on_the_results": {"notes": ["The remaining notes are on the crystal's structure and ground state.", "The ground state's band edges weren't searched for again with spin–orbit coupling, so its gap with that may be too wide."]}, "run_times": {"this_property": ["HSE06 single point with band energies (76 atoms, 6 k-points, bands at 6 k-points): 54 s on 32 vCPUs (AMD EPYC).", "HSE06 single point (76 atoms, 4 k-points): 25 s on 32 vCPUs (AMD EPYC).", "HSE06+SOC single point (76 atoms, 4 k-points): 2.2 min on 32 vCPUs (AMD EPYC).", "Together these used 1.9 vCPU-hours."]}}